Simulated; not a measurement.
{"formula": "Sr2In2O5", "space_group": "Ima2", "property": "piezoelectric response", "method": {"name": "r²SCAN, from the Berry phases and stresses of strained cells, the Born charges and the vibrations at Γ, at 0 K", "program": "dft", "known_error": "In our tests of r²SCAN on three crystals like wurtzite, d₃₃ was 2 to 20% from the measured one, and a soft crystal's coefficients, or those whose electrons' and atoms' parts largely cancel, can be much further off."}, "notes": ["The coefficients are the independent ones of one domain, in Voigt's notation, with x along a and y in the plane of a and b. e is for a held strain, and d for a free crystal.", "The remaining notes are on the crystal's structure and ground state.", "The gap of an oxide of Zn, Cd, In or tetravalent Sn in r²SCAN is often half the real one."], "values": {"largest_longitudinal_e_C_per_m2": 0.94, "largest_longitudinal_d_pC_per_N": 9.5, "largest_shear_d_pC_per_N": 15.2, "size_of_hydrostatic_d_pC_per_N": 0.1, "largest_longitudinal_g_mV_m_per_N": 61.5, "largest_thickness_coupling_k2_percent": 3.5, "largest_shear_thickness_coupling_k2_percent": 7.7, "largest_clamped_film_e31f_C_per_m2": 1.11, "largest_harvesting_figure_GPa": 8.6, "e_C_per_m2": {"e15": -0.34, "e24": -0.09, "e31": -0.7, "e32": -0.29, "e33": 0.94}, "d_pC_per_N": {"d15": -7.7, "d24": -1.9, "d31": -8.1, "d32": -1.2, "d33": 9.5}, "elastic_constants_GPa": {"C11": 161, "C12": 91.7, "C13": 76.3, "C22": 185, "C23": 72.0, "C33": 174, "C44": 44.4, "C55": 44.7, "C66": 49.0}}, "structure": {"cell": {"a": 15.86, "b": 6.066, "c": 5.836}, "sites": [["Sr", "8c", 0.107, 0.0251, 0], ["In", "4a", 0, 0, 0.4864], ["In", "4b", 0.25, 0.5634, 0.028], ["O", "4b", 0.25, 0.6177, 0.3858], ["O", "8c", 0.0162, 0.7441, 0.2403], ["O", "8c", 0.1385, 0.0781, 0.4435]], "relaxed_in": "r²SCAN", "starting_structure": "a measured one from the Crystallography Open Database"}, "ground_state": {"method": "r²SCAN", "program": "dft", "energy_above_hull_meV_per_atom": 47, "magnetic_order": "none"}, "notes_on_the_results": {"notes": ["The longitudinal e is largest in size along c, at +0.94 C/m². Of that, −0.30 comes from the electrons with the atoms held, and +1.24 from the atoms' shifts.", "A plate's most nearly longitudinal thickness vibration has a coupling k² of up to 3.5%, with the plate's normal along c. Along it, the static permittivity with the cell held is 15.7, and the stiffness against stretching is 174 GPa. A shear thickness vibration's k² is up to 7.7%, with the normal along (x, y, z) = (0.56, 0.00, 0.83).", "In a film that its substrate holds in the plane, the transverse coefficient e₃₁,f, which is the charge on its faces for a stretch in the plane, is up to 1.11 C/m² in size, with the film's normal along c. The harvesting figure e₃₁,f²/ε is up to 8.6 GPa, with the normal along c, where the film's relative permittivity is 16.3.", "In size, the largest longitudinal d is 9.5 pC/N, along c. The largest voltage coefficient g of a plate with electrodes on its faces, which is d over the free crystal's permittivity, both along its normal, is 61.5 mV m/N, along c. The largest shear coefficient of any cut is 15.2 pC/N in size, with the field along (x, y, z) = (0.53, 0.00, 0.85), and the shear in a plane that contains the field. The hydrostatic coefficient, which is the polarisation that an equal pressure on all sides gives, is 0.1 pC/N in size. For a field along the polar axis, in whichever sense gives the larger result, the least of the three principal strain coefficients is −8.1 pC/N."]}, "run_times": {"this_property": ["r²SCAN DFPT Γ-point phonons, permittivity and Born charges with their ground state (18 atoms, 120 k-points, 480-point k-mesh for the field's response in a reduced basis): 26 min on 16 vCPUs (Intel Xeon).", "r²SCAN single point with Berry-phase polarisation, 7 runs (18 atoms, 6×6×6 k-mesh): 27 to 82 s each on 16 vCPUs, summing to 6.2 min.", "Together these used 8.7 vCPU-hours."]}}